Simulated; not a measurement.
{"formula": "LaAuO", "space_group": "P4/nmm", "property": "point defect", "of": {"defect": "F on O's site"}, "method": {"name": "HSE06 supercell at one k-point, with the atoms held where r²SCAN left them after a search in PBEsol, and corrected for its size", "program": "VASP 6.6.1, with our DFT code for the band gap and the permittivities, and pydefect 0.10.1 for the correction"}, "notes": ["Charges from +1 to −1 were calculated, in a supercell of 48 atoms whose images lie 11.1 Å apart. There, at one mean-value k-point, away from Γ, VASP relaxed ten defect structures with PBEsol, and then, with r²SCAN, the best at each charge that the defect held. A relaxation stops, often at its first step in the second functional, once it is predicted to gain under 4 meV more in the first or 8 meV in the second, and that gain is counted. One that runs out of steps may have up to 50 meV left. The size correction (after Kumagai and Oba) uses a static permittivity of 19 to 27 by axis.", "Only the nearest neighbours are listed, so longer bonds may be left out.", "A shallow level's depth isn't the hybrid's own, since the model takes its mass and permittivity from the study in r²SCAN."], "caution": "Some of these results are doubtful; see the notes after them.", "values": {"host_band_gap_eV": 0.38, "stable_charges": [1, 0], "transition_levels": [{"charges": "+1/0", "above_valence_band_eV": 0.38, "below_conduction_band_eV": 0.0, "kind": "shallow donor"}]}, "structure": {"origin_choice": 2, "cell": {"a": 4.05, "c": 7.562}, "sites": [["La", "2c", 0.25, 0.25, 0.1633], ["Au", "2c", 0.25, 0.25, 0.587], ["O", "2a", 0.75, 0.25, 0]], "relaxed_in": "r²SCAN", "starting_structure": "a calculated one, made by putting other elements into a structure from the Materials Project or the Crystallography Open Database and relaxing it with the learned potential PET-OMat"}, "ground_state": {"method": "r²SCAN", "program": "our DFT code", "energy_above_hull_meV_per_atom": 0, "magnetic_order": "none"}, "notes_on_the_results": {"notes": ["The perfect crystal gains by a distortion that a defect or a carrier set off in another calculation, so it is probably unstable at 0 K, and these numbers are for the undistorted form.", "VASP then ran HSE06 on two of the defect's structures and on the perfect cell, with the atoms held. Those are the states that were stable in r²SCAN or might become so, and the hybrid hasn't tested any other charge. The valence-band top is the perfect cell's highest level, moved by r²SCAN's step from its k-point to the true top, and the gap of 0.4 eV is HSE06's by our DFT code. These values leave out spin–orbit coupling, which narrows the ground state's gap by 0.04 eV.", "As the Fermi level rises through the gap, the defect's charge goes from +1 to 0. (+1/0) is shallow: no deeper state of its electron was found, and a hydrogen-like model with a calculated band mass of 0.38 free-electron masses binds it by under 0.01 eV. No negative state was found to be stable in the gap.", "Counting from the valence-band top, the study from r²SCAN's energies, in the same gap, has (+1/0) shallow, under 0.01 eV from the conduction-band bottom by a hydrogen-like model.", "At a charge of +1, it has 4 La at 2.49 Å and 4 O at 2.81 Å, where O had 4 La at 2.37 Å and 4 O at 2.86 Å.", "In HSE06 some of the charge is in a band at a charge of 0, so that state is left out.", "Much of the conduction-band bottom lies on La, whose 4f levels r²SCAN misplaces, so the defect's levels are less sure than usual. At a charge of −1 the extra electrons spread widely from each of the search's usual starting structures that settled in PBEsol, whose conduction band lies too low. So four distorted starting structures were relaxed again at a k-point where that band lies 0.60 eV higher. None gave a settled structure with those electrons localised in the gap. A DX centre isn't ruled out.", "These further numbers aren't settled. A state at a charge of 0 isn't counted, since some of the charge is in a band. If it is counted, then by HSE06's own states, at +1 and 0, (+1/0) lies 0.41 eV inside the conduction band. The energy of so spread an electron depends on the cell. At its one k-point, the perfect crystal's lowest empty level lies 0.65 eV above the conduction-band bottom, and the electron gains up to 0.13 eV by exchange with itself.", "The remaining notes are on the crystal's structure and ground state.", "In r²SCAN, a gap as narrow as this crystal's is often half the real one, or less."], "on_the_method": {"known_error": "Twenty donors' levels were 0.13 eV from measured ones on average, but the eight deeper than 0.1 eV were 0.3 off and the worst 1.2."}}, "run_times": {"this_property": ["Our DFT code, r²SCAN single point (6 atoms, 64 k-points): 5 s on 4 vCPUs (Intel Xeon 6975P-C).", "Our DFT code, HSE06 single point with band energies (6 atoms, 128 k-points, bands at 3 k-points): 47 s on 16 vCPUs (AMD EPYC).", "Our DFT code, r²SCAN single point with band energies (6 atoms, 144 k-points, bands at 4 k-points): 7 s on 4 vCPUs (AMD EPYC).", "Our DFT code, r²SCAN DFPT Γ-point phonons, permittivity and Born charges with their ground state (6 atoms, 192 k-points, 1,183-point k-mesh for the density and further k-points of its own for the field's response): 78 s on 4 vCPUs (Intel Xeon 6975P-C).", "pydefect, finite-size charge corrections, 10 runs: 2 to 3 s each on 4 vCPUs, summing to 23 s.", "Its runs, timed or not, include those on the perfect crystal, and the semilocal search for the defect's structures."]}}